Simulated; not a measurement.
{"formula": "Ca2NiPt3Sb4", "space_group": "P-4m2", "property": "orbital make-up of the electronic states", "method": {"name": "r²SCAN, with Löwdin's projections of the states", "program": "our DFT code", "known_error": "In our tests on 61 crystals, our DFT code and VASP agreed within 0.05 eV on a centre and 1 point on a share nine times in ten, but another choice of orbitals often changes a share by 10 to 60% of itself, and typically moves a centre by 0.1 eV, or by 0.3 for an early metal's d and 0.7 for a metal's p."}, "notes": ["Our DFT code projects the states on free atoms' orbitals, made orthogonal by Löwdin's method, and our own script averages over energy, so counts and shares are approximate.", "A shell's centre is the mean energy of the middle 80% of its filled states, over all its element's atoms, and its marks are the means around their 10% and 90% points. Its count includes its share of the bonds, so a formally empty shell has one too.", "Energies are from the Fermi level, and states are counted down to −12 eV, or −17 for Sb 5s and Sb 5p. A shell may have gaps between its marks, so its centre is a mean and needn't be a level. Weight in a distant band can pull a mark far out, and the centre too.", "Densities of states are of both spins, and are converged to about 5%, except beside narrow peaks and in dips. Those at the Fermi level are averaged over about 0.1 eV, so beside a steep edge they take in its tail.", "The rest of the states lies in shells that aren't named, such as most elements' outer s, or in no orbital, as between the atoms. Most metals' empty p shells aren't projected on, so their neighbours' counts and shares take in part of that weight.", "The empty d shell of Ca is projected on for the shares, and not for the counts.", "The d shell of Ca is wide enough to take in part of the neighbours' states, so its weight at the Fermi level can be too high.", "These states are calculated without spin–orbit coupling, which would split Pt 5d and Sb 5p."], "structure": {"cell": {"a": 4.53, "c": 10.77}, "sites": [["Ca", "2g", 0, 0.5, 0.2299], ["Ni", "1a", 0, 0, 0], ["Pt", "1b", 0.5, 0.5, 0], ["Pt", "2g", 0, 0.5, 0.6342], ["Sb", "1c", 0.5, 0.5, 0.5], ["Sb", "1d", 0, 0, 0.5], ["Sb", "2g", 0, 0.5, 0.8754]], "relaxed_in": "r²SCAN", "starting_structure": "a calculated one from the Alexandria database"}, "values": {"filled_shells": {"Ni 3d": {"electrons_per_atom": 9.0, "centre_eV": -1.48, "lower_mark_eV": -2.7, "upper_mark_eV": -0.5}, "Pt 5d": {"electrons_per_atom": 9.2, "centre_eV": -3.76, "lower_mark_eV": -5.5, "upper_mark_eV": -1.7}, "Sb 5s": {"electrons_per_atom": 1.7, "centre_eV": -9.98, "lower_mark_eV": -12.0, "upper_mark_eV": -3.1}, "Sb 5p": {"electrons_per_atom": 3.7, "centre_eV": -3.95, "lower_mark_eV": -6.6, "upper_mark_eV": -0.8}}, "states_at_the_fermi_level_per_eV_per_atom": 0.48, "mean_states_per_eV_per_atom_in_ranges_from_the_fermi_level": {"−1.5 to 0 eV": 0.75, "−0.3 to 0 eV": 0.59, "0 to 0.3 eV": 0.39, "0 to 1.5 eV": 0.33}, "shares_at_the_fermi_level_percent": {"Sb 5p": 35, "Ni 3d": 19, "Pt 5d": 19, "Ca 3d": 12, "Sb 5s": 6, "the rest": 10}, "states_at_the_fermi_level_per_eV_per_atom_of_its_element": {"Ca 3d": 0.27, "Ni 3d": 0.93, "Pt 5d": 0.29, "Sb 5s": 0.067, "Sb 5p": 0.41}}, "ground_state": {"method": "r²SCAN", "program": "our DFT code", "energy_above_hull_meV_per_atom": 112, "magnetic_order": "none"}, "notes_on_the_results": {"notes": ["Within 1.5 eV of the Fermi level the density of states, per eV and atom and averaged over about 0.1 eV, is highest (1.36) at −1.45 eV. It stays above half of that from −2.58 to −1.12 eV, which reaches beyond those 1.5 eV. Within 1.5 eV of the Fermi level it is lowest (0.24) at the upper end of that range."]}, "run_times": {"this_property": ["Our DFT code, r²SCAN single point with density of states, 2 runs (10 atoms, 256 k-points, 1,350-point k-mesh for the density of states): 47 to 56 s each on 16 vCPUs (Intel Xeon).", "Of these, the runs added for the analysis of the shells (methods run: r²SCAN) used 13 vCPU-minutes.", "Of these, the runs added for the analysis of the Fermi level (methods run: r²SCAN) used 15 vCPU-minutes.", "A calculation may also rest on runs that weren't added for it."]}}